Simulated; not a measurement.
{"property": "adsorption energy", "adsorbate": "ZnEt2", "adsorbate_name": "diethylzinc", "adsorbate_formula": "C4H10Zn", "surface": "bare Pd(111)", "series": ["Adsorption of ZnEt2 on the close-packed faces of bare metals, changing the metal"], "definition": "The energy of the slab with one adsorbate, less those of the relaxed clean slab and the free adsorbate, so that a negative one means binding. It has no zero-point, thermal or spin–orbit term.", "method": "Plane-wave PAW DFT, with a dipole correction and Gaussian smearing of 0.2 eV, extrapolated to none. r²SCAN+rVV10 relaxed the slabs at a cutoff of 570 eV with a shifted 2×2 mesh, and their energies are single points with a shifted 3×3 mesh. rev-vdW-DF2 and vdW-DF2 each relaxed the lowest structure and its references again, with no search of its own (so a looser form may be lower in it) and with the slab scaled to its own lattice, at 510 eV (570 for vdW-DF2). The free adsorbate is in a box, at Γ with 0.01 eV of smearing, relaxed from a conformer that the learned potential OrbMol chose. The DFT code's cutoffs are the middle of a smooth edge, and its single points have its search for lower electronic states. The slab's runs have no spin, though r²SCAN+rVV10 would lower the clean one's free energy at this smearing by 0.43 eV by making it magnetic, which is probably an artefact.", "slab": "The slab was cut from the bulk crystal, with 4 atomic layers. The lowest 2 are held at the bulk's places. Its cell has 64 Pd, and one adsorbate on one side, which is 0.95 per nm².", "search": "The learned potential PET-MAD with D3 and another learned potential proposed poses from 240 starts and 48 further moves. DFT took a few steps in 8 trials, and went on to relax 6. The search was for the whole molecule, and didn't look for its reactions, whose products may lie much lower. Starts were put in contact, so a barrier may lie between the gas and a structure here.", "known_errors": "Against 21 measured energies of atoms, CH₃, CO and NO on late transition metals, most at a higher coverage than ours, r²SCAN+rVV10 failed our check. It missed them by 0.55 eV on average (23% of their mean), always binding too strongly, and changes between like cases by 0.14 eV (38%). The other methods' errors in the energies were 20% in rev-vdW-DF2, 8% in vdW-DF2 and 8% in RPBE. For CO and NO alone r²SCAN+rVV10's error was 51%, and it put CO on another site on 4 of 5 metals where it is measured on top. None of those adsorbates had Zn. Against the RPA on its own structures, on Cu, Ru, Mo and TiN, r²SCAN+rVV10 bound molecules more strongly by 0.42 eV on average (44%, in 38 cases), and atoms and radicals by 0.45 eV (12%, in 17). rev-vdW-DF2 did so by 21% and 13%. In 70 random cases, two searches that were at least as thorough as this one differed by over 0.05 eV in five (by up to 1.2 eV, or about 50%), and in a sixth only one of them found a minimum with the molecule whole. So a lower structure is missed in a few per cent or more. In 25 cases, 1.3 to 2 times the area moved the energy by 0.02 eV on average (1%), and 0.19 at most. On ten metallic faces two more held layers moved CO's and O's energies by 0.06 eV on average (2%), and by 0.13 at most.", "outcome": "No start stayed whole when DFT relaxed it, even one that began with no bond to the surface, so there is no value for the whole adsorbate. The rest is for the lowest product of those starts or of the same at other sites, which needn't be the lowest that there is.", "energy_of_that_product_eV": {"r²SCAN+rVV10": -2.8, "rev-vdW-DF2": -2.4, "vdW-DF2": -1.86}, "agreement": "The 3 functionals agree on the sign. They span 0.94 eV, or 34% of r²SCAN+rVV10's value.", "in_r²SCAN+rVV10": {"geometry": {"about": "A bond here is a distance within 0.4 Å of the sum of two covalent radii, or 0.3 Å with H.", "binding": "It is split into C2H5Zn (bonded to the surface's Pd) and C2H5 (bonded to the surface's Pd). Within the adsorbate 1 Zn–C bond opened.", "bonds_to_the_surface": {"adsorbate Zn (which had bonds to 2 C) to surface Pd": {"ang": [2.48, 2.54, 2.54], "bond_index_ICOBI": [0.2, 0.19, 0.15]}, "adsorbate C (which had bonds to 1 C, 2 H and 1 Zn) to surface Pd": {"ang": [2.04], "bond_index_ICOBI": [0.67]}}, "height_of_its_lowest_Zn_over_the_outermost_Pd_ang": 1.93, "its_most_changed_bonds_free_and_adsorbed_ang": {"Zn–C": [[1.93, 1.959]], "C–C": [[1.534, 1.506], [1.534, 1.526]]}, "largest_move_in_the_slab_but_for_H_ang": {"Pd": 0.17}, "shortest_distance_to_its_periodic_images_ang": 4.9}, "rVV10's_term_within_the_whole_eV": -0.59, "bader_charges_e": {"net_on_the_adsorbate's_atoms": 0.35, "at_its_closest_bonds_before_and_after": {"adsorbate C (which had bonds to 1 C, 2 H and 1 Zn)": [-0.31, -0.06], "adsorbate Zn (which had bonds to 2 C)": [0.78, 0.63], "surface Pd": [-0.03, -0.14]}}, "dipole_of_the_free_adsorbate_debye": 0.04, "work_function_clean_and_covered_eV": [5.33, 4.77], "d_band_centre_of_the_clean_site_from_the_fermi_level_eV": {"Pd": -1.82}, "structure": {"about": "In Å, from the slab's nearest atom, with z along the outward normal.", "cell_ang": [[11.004, 0.0, 0.0], [-5.502, 9.529, 0.0], [0.0, 0.0, 31.0]], "adsorbate": ["Zn -0.03 -3.29 1.77", "C 1.32 0.09 2.66", "C -0.03 0.25 2.03", "H 1.24 0.23 3.75", "H 1.75 -0.90 2.49", "H 2.04 0.84 2.30", "H -0.46 1.25 2.18", "H -0.76 -0.51 2.35", "C -2.11 -3.11 3.73", "C -0.59 -3.21 3.65", "H -2.60 -3.96 3.25", "H -2.45 -3.07 4.77", "H -2.48 -2.21 3.23", "H -0.09 -2.35 4.11", "H -0.21 -4.11 4.14"], "nearest_atoms_of_the_slab": ["Pd 0.00 0.00 0.00", "Pd 0.01 -4.82 -0.18", "Pd 1.39 -2.41 -0.14", "Pd -1.39 -2.39 -0.18", "Pd 2.75 -0.03 -0.17", "Pd -1.38 2.37 -0.18", "Pd 1.39 2.37 -0.19", "Pd -2.76 -0.02 -0.17", "Pd -2.75 -4.79 -0.16", "Pd 4.13 2.36 -0.17", "Pd 2.76 -4.79 -0.16", "Pd -4.12 -2.40 -0.17", "Pd 4.13 -2.41 -0.17"]}}, "as_the_other_functionals_relaxed_it": {"rev-vdW-DF2": {"lattice_longer_by_percent": 0.6, "bond_from_its_Zn_to_Pd_ang": 2.51}, "vdW-DF2": {"lattice_longer_by_percent": 5.1, "bond_from_its_C_to_Pd_ang": 2.12}}, "orbital_levels_from_the_vacuum_eV": {"about": "An empty level within 1.2 eV of the vacuum is left out.", "r²SCAN+rVV10": {"free_adsorbate": {"highest_filled": -5.64}}}, "runs_below": "They are those on the slab with its adsorbate, and any that ran out of memory. The references' had like inputs, and are left out with their warnings. The first steps were stopped after six on purpose, which the DFT code can call a failure.", "run_times": ["run in the DFT code that needed more memory, 2 runs: 34 to 439 s each on 8 vCPUs (AMD EPYC).", "relaxations with a learned potential, and not DFT (79 atoms): 91 s on one shared H100.", "search for poses with the learned potential PET-MAD-S 1.6.0 and D3 (79 atoms): 787 s on 16 vCPUs (Intel Xeon).", "r²SCAN+rVV10 first steps from several poses in the DFT code, 2 runs (79 atoms): 912 to 1,126 s each on 8 vCPUs (AMD EPYC).", "r²SCAN+rVV10 relaxation, 6 runs (79 atoms): 511 to 1,617 s each on 8 vCPUs (AMD EPYC).", "r²SCAN+rVV10 single point (79 atoms): 878 s on 16 vCPUs (Intel Xeon).", "r²SCAN+rVV10 single point (79 atoms): 439 s on 8 vCPUs (AMD EPYC).", "rev-vdW-DF2 relaxation (79 atoms): 490 s on 8 vCPUs (AMD EPYC).", "rev-vdW-DF2 single point (79 atoms): 53 s on 16 vCPUs (AMD EPYC).", "vdW-DF2 relaxation (79 atoms): 406 s on 8 vCPUs (AMD EPYC).", "vdW-DF2 single point (79 atoms): 188 s on 16 vCPUs (Intel Xeon)."]}